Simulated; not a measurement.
{"formula": "Y3Pd2Zn3", "space_group": "P-62m", "property": "electric field gradients and quadrupole couplings", "method": {"name": "r²SCAN", "program": "our DFT code", "known_error": "In our tests on 74 crystals, 83 quadrupole couplings of various elements lay typically 10% from the measured ones, and within 25% four times in five, though small ones can be far off."}, "notes": ["The gradients are for atoms at rest. Vzz is the tensor's principal value of largest size. A coupling is the size of eQVzz/h, for the isotope's tabulated quadrupole moment Q (Stone, IAEA, INDC(NDS)-0833, 2021).", "The gradient at Pd is what is left of large parts that cancel. In our repeats of gradients over 0.3 × 10²¹ V/m² that passed our other checks, our DFT code's and VASP's sizes differed by over a quarter at 3 of 36 sites of Pd and 12 of 55 of Pt."], "caution": "Some of these results are doubtful; see the notes after them.", "values": {"sites": {"Y": {"Vzz_1e21_V_per_m2": 5.39, "asymmetry": 0.51}, "Pd": {"Vzz_1e21_V_per_m2": 13.7, "asymmetry": 0.0, "isotope": "105Pd", "quadrupole_coupling_size_MHz": 218, "highest_NQR_line_MHz": 65.5}, "Zn": {"Vzz_1e21_V_per_m2": 4.43, "asymmetry": 0.83, "Vzz_axis": "along c", "isotope": "67Zn", "quadrupole_coupling_size_MHz": 13.1, "highest_NQR_line_MHz": 3.55}}}, "structure": {"cell": {"a": 7.139, "c": 3.796}, "sites": [["Y", "3f", 0.3982, 0, 0], ["Pd", "2d", "1/3", "2/3", 0.5], ["Zn", "3g", 0.77, 0, 0.5]], "relaxed_in": "r²SCAN", "starting_structure": "a guess, made by putting other elements into a known structure and scaling its cell"}, "ground_state": {"method": "r²SCAN", "program": "our DFT code", "energy_above_hull_meV_per_atom": 86, "magnetic_order": "none"}, "notes_on_the_results": {"notes": ["At Y and Pd, a coarser mesh of k-points may change the gradient by up to a quarter, or by 0.04 × 10²¹ V/m² where it is small.", "Where the asymmetry is near 1, Vzz's sign and axis say little."]}, "run_times": {"this_property": ["Our DFT code, r²SCAN single point with electric field gradients (8 atoms, 3,168 k-points): 19 s on 16 vCPUs (AMD EPYC).", "Our DFT code, r²SCAN single point with electric field gradients (8 atoms, 1,377 k-points): 37 s on 4 vCPUs (AMD EPYC).", "Together these used 7.5 vCPU-minutes."]}}